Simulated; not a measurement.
{"formula": "GdY2PtAu2In3", "space_group": "Amm2", "property": "electric field gradients and quadrupole couplings", "method": {"name": "r²SCAN", "program": "dft", "known_error": "These runs use the DFT code's usual PAW data, as the ground state did."}, "notes": ["The gradients are for atoms at rest. Vzz is the tensor's principal value of largest size. A coupling is the size of eQVzz/h, for the isotope's tabulated quadrupole moment Q (Stone, IAEA, INDC(NDS)-0833, 2021). A site's number counts its element's sites in the structure's order.", "Spin–orbit coupling is left out, which can move the gradients at and beside Gd, Pt, Au and In. In our tests it moved some heavy elements' by next to nothing, and Bi's in Bi₂Se₃ by over half.", "The gradient at Gd is less sure than the known error says: in our tests on three metals, Gd's was 0.4 to 1.6 times the measured one.", "We haven't compared a gradient at Pt with measurement, so the known error doesn't cover it.", "The gradients are those of the magnetic state, whose order, uneven filling of the orbitals or slight distortion can give a site a gradient or an asymmetry that the structure's symmetry forbids. Where it makes a site's atoms differ, the largest is given. An NQR line leaves out the hyperfine field of that order, which would split it.", "The remaining notes are on the crystal's structure and ground state.", "r²SCAN can choose the wrong magnetic order in a metal."], "caution": "Some of these results are doubtful; see the notes after them.", "structure": {"cell": {"a": 3.935, "b": 13.373, "c": 7.713}, "sites": [["Gd", "2a", 0, 0, 0], ["Y", "4d", 0, 0.201, 0.3958], ["Pt", "2a", 0, 0, 0.5957], ["Au", "4e", 0.5, 0.1677, 0.0972], ["In", "2b", 0.5, 0, 0.3415], ["In", "4e", 0.5, 0.1277, 0.7243]], "relaxed_in": "r²SCAN", "starting_structure": "a calculated one from the Open Quantum Materials Database"}, "values": {"sites": {"Gd": {"Vzz_1e21_V_per_m2": -3.73, "asymmetry": 0.72, "isotope": "155Gd", "quadrupole_coupling_size_MHz": 115, "highest_NQR_line_MHz": 62.0}, "Y": {"Vzz_1e21_V_per_m2": -2.0, "asymmetry": 0.4}, "Pt": {"Vzz_1e21_V_per_m2": 15.4, "asymmetry": 0.0}, "Au": {"Vzz_1e21_V_per_m2": 27.1, "asymmetry": 0.01, "Vzz_axis": "along a", "isotope": "197Au", "quadrupole_coupling_size_MHz": 359, "highest_NQR_line_MHz": 179}, "In1": {"Vzz_1e21_V_per_m2": -2.12, "asymmetry": 0.55, "isotope": "115In", "quadrupole_coupling_size_MHz": 39.5, "highest_NQR_line_MHz": 6.42}, "In2": {"Vzz_1e21_V_per_m2": -2.87, "asymmetry": 0.23, "isotope": "115In", "quadrupole_coupling_size_MHz": 53.6, "highest_NQR_line_MHz": 8.9}}}, "ground_state": {"method": "r²SCAN", "program": "dft", "energy_above_hull_meV_per_atom": 0, "magnetic_order": "antiferromagnetic"}, "notes_on_the_results": {"notes": ["By Löwdin's projections in the DFT code, Au's d orbitals hold 9.55 electrons, and dxy + dx²−y² − (dxz + dyz)/2 − dz² is −0.01, with z along the axis of Vzz. These counts move charge from anions to cations, so they compare only between sites with like neighbours, and to about 0.03 electron. A positive imbalance makes Vzz more positive, but uneven p orbitals, which aren't counted, often outweigh it.", "The gradient at Pt is what is left of large parts that cancel.", "The gradient at Au is less sure than the known error says. Those of linear gold(I) were 11 to 38% too small, and those of square-planar gold(III) up to 1.9 mm/s off, most of all where the measured one is near zero.", "At Gd, Y, Pt, In1 and In2, a coarser mesh of k-points may change the gradient by up to a quarter, or by 0.04 × 10²¹ V/m² where it is small."]}, "run_times": {"this_property": ["r²SCAN single point with electric field gradients (18 atoms, 576 k-points, spin-polarised): 9.1 min on 16 vCPUs (Intel Xeon).", "r²SCAN single point with electric field gradients on a coarser k-mesh as a check (18 atoms, 245 k-points, spin-polarised): 4.5 min on 16 vCPUs (Intel Xeon).", "r²SCAN single point (18 atoms, 256 k-points, spin-polarised): 5.4 min on 16 vCPUs (Intel Xeon).", "Together these used 5.1 vCPU-hours."]}}